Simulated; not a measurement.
{"formula": "PaSBr3", "space_group": "C2/m", "property": "refractive index and optical absorption", "method": {"name": "r²SCAN+rVV10 by independent particles, moved to HSE06's gap, without excitons, local fields, phonons or spin–orbit coupling", "program": "dft", "known_error": "In our tests on 54 crystals with direct gaps over 1.2 eV, it missed the refractive index measured below the gap by 3% on average, while Abbe numbers were about a quarter too high, and absorption near the edge was often only half the measured."}, "notes": ["Local fields would lower the index and the absorption most for light polarised perpendicular to its layers. In our tests on four layered semiconductors, that index less the one within the layers was 0.2 to 0.6 too high, so a large birefringence may be half the real one, and a small one many times too small or of the wrong sign. If p, d or f levels of Pa form a band edge, spin–orbit coupling mixes them, which can brighten a weak or forbidden transition, though not one that parity forbids, and can shrink the spread between polarisations. r²SCAN+rVV10 misplaces the f levels of Pa, so the transitions from or to them are unreliable.", "The onsets share the error of HSE06's gap. In our three tests on gaps that end in an empty f level, HSE06 without spin–orbit coupling lay 0 to 1.1 eV above the measured optical gap.", "Coordinates of k are in the reciprocal axes of the conventional cell.", "The remaining notes are on the crystal's structure and ground state.", "Few compounds of Pa have been made, so a missing competing phase is likelier than usual.", "Where empty 5f levels set the gap, that in r²SCAN+rVV10 can be far narrower than a hybrid functional's, and we haven't tested it against measurement.", "With spin–orbit coupling a gap in r²SCAN+rVV10 is usually too narrow, so it needn't be nearer the real one than the gap without."], "caution": "Some of these results are doubtful; see the notes after them.", "structure": {"cell": {"a": 10.889, "b": 8.76, "c": 8.654, "beta": 133.48}, "sites": [["Pa", "4i", 0.1525, 0, 0.4438], ["S", "4i", 0.1664, 0, 0.7494], ["Br", "4i", 0.2318, 0, 0.2111], ["Br", "8j", 0.0471, 0.3038, 0.2696]], "relaxed_in": "r²SCAN+rVV10", "starting_structure": "a calculated one from the Alexandria database"}, "values": {"refractive_index_at_long_wavelengths": 2.35, "electronic_permittivity": 5.53, "refractive_index_at_589_nm": 2.59, "refractive_index_at_589_nm_by_polarisation": {"at 59° from c": 2.4, "along b": 2.46, "at 16° from a": 2.88}, "birefringence_at_long_wavelengths": 0.333, "birefringence_at_589_nm": 0.484, "abbe_number": null, "onset_of_direct_absorption_at_1_per_μm_eV": 2.73, "onset_above_band_gap_eV": 0.08, "onset_of_direct_absorption_at_10_per_μm_eV": 2.83, "direct_absorption_at_589_nm_per_μm": 0, "efficiency_of_an_ideal_solar_cell_0.5_μm_thick_by_direct_absorption_percent": 8.2}, "ground_state": {"method": "r²SCAN+rVV10", "program": "dft", "energy_above_hull_meV_per_atom": 39, "magnetic_order": "none"}, "notes_on_the_results": {"notes": ["Every transition is moved up by 0.95 eV, which makes the least direct gap 2.68 eV, as in HSE06. The band gap in HSE06 is 2.64 eV, and without phonons nothing is absorbed between the two.", "The transition across r²SCAN+rVV10's least direct gap, at a point near k = (0.12, 0, −0.03), is forbidden or nearly so: its Kane energy 2|p|²/m is under 0.01 eV. No transition at that point up to 3.0 eV higher has a mean Kane energy of 1 eV.", "Some polarisation reaches 1 per μm at 2.71 eV, and at 2.81 eV all of them do, a spread of 0.10 eV. The first polarisation lies at 8° from a and the last perpendicular to the ab plane, 84° apart.", "Up to 10 eV, the mean ε₂, smoothed by 0.1 eV, has peaks of 6.0 at 3.2 eV, 4.4 at 6.2 eV and 5.0 at 9.2 eV.", "The mean index rises by 0.3114 from 656 to 486 nm, for an Abbe number of 5.1, which doesn't count, since the crystal absorbs at or near those wavelengths.", "Sunlight (AM1.5G) offers 4.6 mA/cm² above the band gap of 2.64 eV, of which a film 500 nm thick on a mirror, with no reflection at its front, absorbs 3.8. With only the radiative loss of a perfect absorber with that gap, a film's efficiency would be 8.2%.", "Spin–orbit coupling, which is left out, narrows the least direct gap by 0.23 eV, and may move the onsets by as much.", "The remaining notes are on the crystal's structure and ground state.", "The crystal's relaxation moved far from the starting structure."]}, "run_times": {"this_property": ["HSE06 single point with band energies (10 atoms, 36 k-points, bands at 8 k-points): 68 s on 16 vCPUs (AMD EPYC).", "r²SCAN+rVV10 single point with independent-particle optics (10 atoms, 60 k-points, 117 bands, k·p interpolation between the k-points): 43 s on 4 vCPUs (Intel Xeon).", "r²SCAN+rVV10 single point with independent-particle optics (10 atoms, 60 k-points, 1 k-point for the optics, 44 empty bands): 37 s on 4 vCPUs (Intel Xeon).", "Together these used 23 vCPU-minutes."]}}